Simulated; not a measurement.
{"formula": "La2W2O9", "space_group": "P-1", "property": "point defect", "of": {"defect": "interstitial O"}, "method": {"name": "HSE06 supercell at one k-point, with the atoms held where r²SCAN left them after a search in PBEsol, and corrected for its size", "program": "VASP 6.6.1, with our DFT code for the band gap and the permittivities, and pydefect 0.10.1 for the correction", "known_error": "This sort of defect wasn't checked systematically, but donors' levels deeper than 0.1 eV were 0.3 eV from measured ones on average, and anion vacancies' 0.5 eV."}, "notes": ["Charges from +4 to −2 were calculated, in a supercell of 78 atoms whose images lie 9.7 Å apart. There, at one mean-value k-point, away from Γ, VASP relaxed 24 defect structures with PBEsol, and then, with r²SCAN, the best at each charge that the defect held. A relaxation stops, often at its first step in the second functional, once it is predicted to gain under 4 meV more in the first or 8 meV in the second, and that gain is counted. One that runs out of steps may have up to 50 meV left. The size correction (after Kumagai and Oba) uses a static permittivity of 15 to 39 by axis.", "Each charge's spin was chosen in PBEsol, at a k-point that splits degenerate levels, so a higher one may be the true one. Only its likeliest places were calculated, so a lower one may have been missed. Only the nearest neighbours are listed, so longer bonds may be left out.", "The remaining notes are on the crystal's structure and ground state.", "In a wide-gap oxide of Ti, V, Nb, Ta, Mo or W, the gap in r²SCAN is typically 0 to 15% below the measured edge of absorption, by our tests."], "caution": "Some of these results are doubtful; see the notes after them.", "values": {"host_band_gap_eV": 4.49, "stable_charges": [3, 2, 1, 0, -2], "transition_levels": [{"charges": "+3/+2", "above_valence_band_eV": 0.76, "below_conduction_band_eV": 3.72}, {"charges": "+2/+1", "above_valence_band_eV": 1.23, "below_conduction_band_eV": 3.26}, {"charges": "+1/0", "above_valence_band_eV": 1.4, "below_conduction_band_eV": 3.08}, {"charges": "0/-2", "above_valence_band_eV": 2.39, "below_conduction_band_eV": 2.09}]}, "structure": {"cell": {"a": 7.048, "b": 7.292, "c": 7.304, "alpha": 70.42, "beta": 83.41, "gamma": 84.98}, "sites": [["La", "2i", 0.124, 0.4123, 0.2708], ["La", "2i", 0.3427, 0.8486, 0.742], ["W", "2i", 0.2219, 0.9385, 0.2711], ["W", "2i", 0.3435, 0.3543, 0.7971], ["O", "2i", 0.0091, 0.0955, 0.2288], ["O", "2i", 0.1581, 0.7459, 0.4909], ["O", "2i", 0.1545, 0.354, 0.65], ["O", "2i", 0.1818, 0.5282, 0.9038], ["O", "2i", 0.2275, 0.8181, 0.0887], ["O", "2i", 0.3127, 0.0899, 0.4166], ["O", "2i", 0.3564, 0.1973, 0.0544], ["O", "2i", 0.4786, 0.4649, 0.292], ["O", "2i", 0.4873, 0.1542, 0.7233]], "relaxed_in": "r²SCAN", "starting_structure": "a measured one from the Crystallography Open Database"}, "ground_state": {"method": "r²SCAN", "program": "our DFT code", "energy_above_hull_meV_per_atom": 0, "magnetic_order": "none"}, "notes_on_the_results": {"notes": ["VASP then ran HSE06 on six of the defect's structures and on the perfect cell, with the atoms held. Those are the states that were stable in r²SCAN or might become so, and the hybrid hasn't tested any other charge. The valence-band top is the perfect cell's highest level, moved by r²SCAN's step from its k-point to the true top, and the gap of 4.5 eV is HSE06's by our DFT code. These values leave out spin–orbit coupling, which narrows the ground state's gap by 0.02 eV.", "As the Fermi level rises through the gap, the defect's charge goes from +3 to +2, then +1, then 0, then −2. (+3/+2) lies 0.76 eV above the valence-band top and 3.72 eV below the conduction-band bottom. (+2/+1) lies 1.23 eV above the valence-band top and 3.26 eV below the conduction-band bottom. (+1/0) lies 1.40 eV above the valence-band top and 3.08 eV below the conduction-band bottom. (0/−2) lies 2.39 eV above the valence-band top and 2.09 eV below the conduction-band bottom. It takes more than one electron at once (negative U), and there the charge −1 lies 0.54 eV higher.", "Counting from the valence-band top, the study from r²SCAN's energies, in the same gap, has (+3/+2) at 0.80 eV; (+2/+1) at 1.16 eV; (+1/0) at 1.37 eV; (0/−2) at 2.23 eV.", "At a charge of −2, it has 2 W at 1.95 to 2.14 Å, 1 O at 2.31 Å and 1 La at 2.38 Å. At a charge of 0, it has 1 O at 1.46 Å, and one O atom has moved 0.8 Å away from it. At a charge of +1, with one unpaired electron and 93% of the atoms' spin on two O, it has 1 O at 1.32 Å, and one O atom has moved 0.8 Å away from it. At a charge of +2, it has 2 O at 1.44 to 1.48 Å. At a charge of +3, with one unpaired electron and 77% of the atoms' spin on two O, it has 2 O at 1.35 to 1.41 Å.", "At a charge of +3, HSE06 leaves a force of 2.0 eV/Å, net of any in the perfect cell, on an atom, so that state might gain up to some tenths of an eV by relaxing.", "The charge +1 is stable by only 0.08 eV, which is within this method's error, so it may not be stable at all. In the study in r²SCAN, the last hole at a charge of +3 is bound hardly more deeply, if at all, than one that traps itself in the perfect crystal, which gains 0.83 eV with its self-interaction avoided. So it may belong or pass to the host, and that charge may not be stable. In such a compound of W, HSE06's gap may be too wide as well as too narrow, and the levels' depths err with it.", "Another form of this crystal is 4 meV per atom lower, so this one may be unstable to a distortion that this supercell can't hold."]}, "run_times": {"this_property": ["Our DFT code, r²SCAN single point (26 atoms, 36 k-points): 26 s on 4 vCPUs (Intel Xeon Platinum 8259CL).", "Our DFT code, HSE06 single point with band energies (26 atoms, 3×3×3 k-mesh, bands at 1 k-point): 2.2 min on 16 vCPUs (AMD EPYC).", "Our DFT code, r²SCAN single point with band energies (26 atoms, 60 k-points, bands at 4 k-points): 65 s on 4 vCPUs (Intel Xeon Platinum 8259CL).", "Our DFT code, r²SCAN DFPT Γ-point phonons, permittivity and Born charges with their ground state (26 atoms, 36 k-points, further k-points of its own for the field's response): 6 s on one H100 GPU.", "pydefect, finite-size charge corrections, 30 runs: 2 to 4 s each on 4 vCPUs, summing to 81 s.", "Its runs, timed or not, include those on the perfect crystal, and the semilocal search for the defect's structures."]}}